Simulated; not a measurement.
{"formula": "Ce2CoGe", "space_group": "P2_1/m", "property": "magnetic ground state among collinear orders", "method": {"name": "r²SCAN", "program": "dft", "known_error": "On compounds of Ce, Yb and the actinides in our tests, it told rightly whether a magnet has a net moment or is an antiferromagnet in 29 of 41, and gave moments to 30 of 43 that have no magnetic order. Its competing phases and elements may have used any of our builds. Put on one zero, their energies agreed within 0.13 meV per atom in nine of ten, but about one magnetic run in fifty ended in another state."}, "notes": ["The moments are spins alone, and a site's is that within a sphere whose radius is about 0.4 of its atom's shortest bond.", "A label such as Ce1 counts that element's sites, in the structure's order.", "The polarisation is averaged over about 0.1 eV.", "r²SCAN leaves the 4f electron of trivalent Ce at the Fermi level, which can make an insulator a metal. A partly filled 4f shell has several states in r²SCAN, and a calculation can end in one that is up to 0.1 eV per atom above the lowest. r²SCAN puts the magnetic metals Cr, Fe and Co too low in energy beside many of their compounds, so one that has been made can seem unstable, most of all where that element is among its competing phases.", "r²SCAN can give a metal moments that are too large, or that the real one lacks, and can choose the wrong order.", "The moment on Ce is the spin alone, without the orbital moment, which opposes the spin and is usually larger."], "caution": "Some of these results are doubtful; see the notes after them.", "structure": {"cell": {"a": 4.943, "b": 4.23, "c": 8.525, "beta": 95.45}, "sites": [["Ce", "2e", 0.1982, 0.25, 0.4612], ["Ce", "2e", 0.7402, 0.25, 0.8961], ["Co", "2e", 0.113, 0.25, 0.8111], ["Ge", "2e", 0.6801, 0.25, 0.2518]], "relaxed_in": "r²SCAN", "starting_structure": "a calculated one from the Alexandria database"}, "values": {"magnetic_order": "ferromagnetic", "kind_of_order_is_decided_in_this_method": false, "net_moment_μB_per_formula_unit": 1.12, "magnetisation_T": 0.15, "site_moments_μB": {"Ce1": 0.93, "Ce2": 0.05, "Co": -0.04}, "spin_polarisation_at_fermi_level_percent": 58, "list_of_orders": [{"order": "parallel spins", "energy_meV_per_magnetic_atom": 0}, {"order": "spins opposed in none of the Ce1–Ce1 pairs at 3.00 Å, none at 3.67 Å and all at 8.20 Å", "energy_meV_per_magnetic_atom": 0.9}, {"order": "spins opposed in 1/4 of the Ce1–Ce1 pairs at 3.00 Å, 1/4 at 3.67 Å and 1/4 at 8.20 Å", "energy_meV_per_magnetic_atom": 14.4}, {"order": "spins opposed in none of the Ce1–Ce1 pairs at 3.00 Å, all at 3.67 Å and all at 8.20 Å", "energy_meV_per_magnetic_atom": 15.0}, {"order": "spins opposed in all of the Ce1–Ce1 pairs at 3.00 Å, none at 3.67 Å and none at 8.20 Å", "energy_meV_per_magnetic_atom": 21}]}, "ground_state": {"method": "r²SCAN", "program": "dft", "energy_above_hull_meV_per_atom": 40}, "notes_on_the_results": {"notes": ["By their coarse meshes of k-points, the list's energies can be several meV off.", "The crystal lies 40 meV per atom above another structure of this formula, one from our own calculations in space group Pmmn.", "The magnetic order is undecided, since the lowest states are too close to rank with confidence. One of them has opposed spins and no net moment, and the values are for another.", "This is the lowest state found from 12 collinear starts. The list's distances and energies, per magnetic atom, are from rougher runs with fewer k-points, on the structure relaxed from parallel spins. With the full k-points, and relaxed only where that promised a gain, the best other state lies 1.6 meV per magnetic atom higher. The list leaves out further states, from +17.6 up. The atoms that count as magnetic here are half of the Ce."]}}